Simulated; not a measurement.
{"property": "core-level binding energies and their shifts (XPS)", "surface": "amorphous Al₂O₃ with 7.2 OH per nm²", "species": "CH3F (fluoromethane), adsorbed whole. Its F is bonded to 1 Al of the surface.", "structure_from": "r²SCAN+rVV10 in our DFT code relaxed it, after a search with a learned potential. It's the lowest structure found in which the adsorbate stays whole, and its reactions, which may lead lower, weren't searched for. In that functional it lies at -0.65 eV from the clean slab and the free adsorbate.", "series": ["Core levels after adsorption of the fluoromethanes on amorphous Al₂O₃ with 7.2 OH per nm², changing the number of F", "Core levels after adsorption of compounds of C on amorphous Al₂O₃ with 7.2 OH per nm², changing the ligands", "Core levels after adsorption of CH3F on hydroxylated amorphous oxides, changing the oxide"], "slab": "The slab was cut from a glass that the learned potential PET-MAD-S 1.6 quenched from the melt, and that r²SCAN+rVV10 relaxed to zero stress. Its lower part is held, and carries three split water molecules. That potential placed the water, and annealed the slab, and r²SCAN+rVV10 then chose among several forms. Here its cell has 36 Al, 61 O, 17 H, C and F in all, on 1.11 nm², which makes 0.90 of the added species per nm². This is one patch of 1.1 nm² of one glass, whose sites differ from each other and from other patches'. The clean face is metastable, as a rearranged form of a slab of 111 atoms lies about 1.0 eV lower in r²SCAN+rVV10.", "definition": "A binding energy is the energy that takes one electron out of that atom's core shell, with the other electrons relaxed and the nuclei held, as in the main line of an X-ray photoelectron spectrum (XPS). It counts from the clean face's vacuum level, with the substrate's own lines held where they are on the clean face, as spectra are aligned in practice. A measured spectrum counts from the sample's Fermi level, and so lies several eV lower, so it's the distances between the lines here, the substrate's included, that compare with one. A shift is this line less the other, so that a positive one is a higher binding energy. Its initial-state part is the change in the depth of the shell's Kohn–Sham level without a hole, and its final-state part is the rest, which is negative where the hole is better screened. Satellites, multiplets and vibrations are left out.", "method": "Plane-wave PAW DFT in VASP 6.6.1, in r²SCAN, HSE06 and PBEsol, all on that one structure, with a cutoff of 450 eV, real-space projectors, Gaussian smearing of 0.05 eV, the Γ point, and the Coulomb kernel cut off across the vacuum. The PAW files are Al_GW, O, H, C and F. Each energy is the difference of two self-consistent total energies, with and without the hole (ΔSCF). The hole is spherical and has no spin, and the rest of the core is frozen. The runs have no spin. The electron leaves the slab. Our own classical correction turns the thin slab, with a hole in every cell, into a thick solid with one hole. It treats the hole as a charge in a layered dielectric (after Komsa and Pasquarello, Phys. Rev. Lett. 110, 095505, 2013), whose permittivity is the slab's own answer to a field in r²SCAN. With a hole the bands' fillings are held, with few or no empty bands, so VASP's warnings of too few bands and of their order are expected. The energy is minimised until a step gains under 3 meV, or for at most 16 steps (twice, if those still gain over 30), in PBEsol from the ground state's orbitals, and then in each other functional from the last one's. That aims at the state which grows out of the ground state, though where the hole pulls an empty level down, electrons can drift into it. Charges are Bader's, from critic2, and count the hole's own. They're only a rough guide to a shift, since a hole makes its atom's basin swell, and the border between two atoms of one element moves easily. So a species' gain of Bader electrons overstates what the hole draws from the slab, most of all where its atom is bonded to the surface. A bond here is a distance within about 0.4 Å of the sum of two covalent radii.", "scale": "The calculation gives only differences, so each functional is made to match one measured line of each element, which no shift depends on: F 1s at 694.31 eV in HF gas (as given by Beach, 1985); C 1s at 290.84 eV in CH4 gas (as given by Wang and Chong, 2025); Al 2p3/2 at 72.7 eV from the Fermi level in aluminium (as given by Preobrajenski et al., 2021), with HSE06 made to match r²SCAN on AlCl3 gas instead; O 1s at 539.9 eV in H2O gas (as given by Ozaki et al., 2016). ", "known_errors": "Our lab check was on OH, water and small molecules on oxides, half of them on TiO₂. r²SCAN missed 14 measured shifts between two lines of one element in one sample by 0.30 eV on average, or 11% of their mean size (HSE06 by 0.31 eV and PBEsol by 0.29 eV), and by 1.1 at most, and had the right sign in 14 of the 14 of 0.2 eV or more. It missed 4 distances between lines of unlike elements by 0.34 eV on average, or 0.16% (HSE06 by 0.26 eV and PBEsol by 0.53 eV), and by 0.5 at most. That met our own marks. It had no case like this one, with such a species on this sort of substrate, so these values' errors may be larger. The scale of Al is set in a metallic crystal, and carries over to other materials less well. On such scales r²SCAN's binding energies of gases were off from measurements by -0.1 to +0.1 eV for Sn, -1.2 to -0.3 eV for Ti, -1.1 to -0.3 eV for Cr, +0.3 to +0.4 eV for Fe and +0.2 to +0.9 eV for Co (at most 0.3%), and no other element was tested. A distance between such a line and another element's has that error too, and shifts between like compounds should be surer. On the molecules by which we chose the PAW files, r²SCAN's shifts differed on average from those of all-electron PySCF, whose whole core relaxes, by 0.03 eV for F (3%; 8 molecules; 0.01 eV in the final-state part alone), 0.05 eV for C (1%; 10 molecules; 0.03 eV in the final-state part alone), 0.15 eV for Al (6%; 6 molecules; 0.09 eV in the final-state part alone) and 0.03 eV for O (2%; 8 molecules; 0.05 eV in the final-state part alone). In tests on a few insulators and semiconductors, a line moved by 0.03 eV on average and 0.16 at most with the holes twice as far apart, at the same coverage (21 holes, in PBEsol); by 0.03 eV on average and 0.10 at most with a thicker slab (9 holes, in PBEsol); by 0.01 eV on average and 0.08 at most with a finer k-mesh (15 holes, in PBEsol); by 0.03 eV on average and 0.13 at most with a cutoff of 600 eV and exact projectors (9 holes, in r²SCAN). Between our thin slabs of one compound, the distance of the substrate's own lines from each other varies by up to about 0.4 eV (0.7 in SrTiO₃). No shift of a surface species from a free molecule was checked against measurements, and such a one also has the error of the face's vacuum level. The lines are for this coverage, and include the field of the species in the other cells. In three PBEsol tests outside metals, a quarter of the coverage moved a line by 0.14 to 0.37 eV, or 14 to 27% of the species' change to the vacuum level. A line also depends on its structure: bonds 0.02 Å shorter moved one molecule's Hf 4f by 0.22 eV.", "substrate": {"about": "Its own lines are of a hole on one atom near the clean slab's middle, which is only 5 Å under its outermost atoms, moved by their initial-state shifts to the mean of that element's atoms there.", "binding_energy_eV": {"Al 2p3/2": {"r²SCAN": 79.2, "HSE06": 79.16, "PBEsol": 78.93}, "O 1s": {"r²SCAN": 536.03, "HSE06": 535.99, "PBEsol": 536.04}}, "standard_deviation_of_those_atoms'_levels_in_r²SCAN_eV": {"Al": 0.38, "O": 0.44}, "electronic_permittivity_in_the_slab's_middle_in_r²SCAN": 2.8, "change_of_the_vacuum_level_from_the_clean_face's_in_r²SCAN_eV": -0.51}, "lines": [{"line": "F 1s", "atom": "F1", "which_is": "F in CH3F, bonded to C, and to Al of the surface", "atoms_like_it_with_itself": 1, "bond_lengths_ang": {"C": [1.44], "surface Al": [2.04]}, "height_over_the_clean_face's_outermost_heavy_atom_ang": -0.1, "binding_energy_eV": {"r²SCAN": 693.29, "HSE06": 693.24, "PBEsol": 693.27}, "shifts": [{"from": "free CH3F's F bonded to C", "eV": {"r²SCAN": 0.44, "HSE06": 0.42, "PBEsol": 0.32}, "initial-state_part_in_r²SCAN_eV": 1.93, "final-state_part_in_r²SCAN_eV": -1.49}], "in_r²SCAN": {"bader_charge_without_and_with_the_hole_e": [-0.71, 0.02], "species'_gain_of_bader_electrons_with_the_hole": 0.1, "correction_for_the_hole's_images_already_included_eV": 3.01}}, {"line": "C 1s", "atom": "C2", "which_is": "C in CH3F, bonded to 3 H and F", "atoms_like_it_with_itself": 1, "bond_lengths_ang": {"H": [1.09, 1.09, 1.09], "F": [1.44]}, "height_over_the_clean_face's_outermost_heavy_atom_ang": 1.0, "rerun": "So r²SCAN and HSE06 were run again from r²SCAN's own ground state, which stops sooner, with less of that transfer, and those are the values here. Where a transfer is real, the first value may be the better one. PBEsol's correction for the images takes the new dipole too. At first r²SCAN gave 293.14 eV.", "doubt": "Its energy was slow to settle, probably as electrons drifted into a level that the hole pulls down. So every functional's value may include some or all of that transfer, and a measured line may be split, or lie higher. ", "binding_energy_eV": {"r²SCAN": 293.25, "HSE06": 293.36, "PBEsol": 293.03}, "shifts": [{"from": "free CH3F's C bonded to 3 H and F", "eV": {"r²SCAN": -0.34, "HSE06": -0.27, "PBEsol": -0.51}, "initial-state_part_in_r²SCAN_eV": 0.82, "final-state_part_in_r²SCAN_eV": -1.16}], "in_r²SCAN": {"bader_charge_without_and_with_the_hole_e": [0.41, -0.51], "species'_gain_of_bader_electrons_with_the_hole": 0.15, "correction_for_the_hole's_images_already_included_eV": 3.1}}, {"line": "Al 2p3/2", "atom": "Al3", "which_is": "surface Al bonded to 5 O, and to F of the species", "atoms_like_it_with_itself": 1, "bond_lengths_ang": {"O": [1.82, 1.87, 1.87, 1.94, 2.0], "species F": [2.04]}, "height_over_the_clean_face's_outermost_heavy_atom_ang": -2.0, "binding_energy_eV": {"r²SCAN": 80.1, "HSE06": 80.08, "PBEsol": 79.8}, "shifts": [{"from": "the substrate's own line", "eV": {"r²SCAN": 0.9, "HSE06": 0.92, "PBEsol": 0.87}, "initial-state_part_in_r²SCAN_eV": 0.69, "final-state_part_in_r²SCAN_eV": 0.21}], "in_r²SCAN": {"bader_charge_without_and_with_the_hole_e": [2.52, 2.98], "correction_for_the_hole's_images_already_included_eV": 2.69}}], "agreement_of_the_functionals": {"shifts_whose_sign_they_agree_on": 3, "shifts_whose_sign_they_disagree_on": 0, "their_mean_span": "0.14 eV, or 25% of the shifts' mean size"}, "clean_face's_top_atoms'_binding_energies_in_r²SCAN_eV": ["Al bonded to 5 O, 1.4 Å deep: 79.40", "Al bonded to 5 O, 3.2 Å deep: 79.84", "Al bonded to 6 O, 2.8 Å deep: 79.67", "Al bonded to 4 O, 3.0 Å deep: 79.31"], "structure": {"about": "In Å, with z along the outward normal. The atoms with lines are numbered, and the rest of the species and the slab's nearest atoms follow.", "cell_ang": [[10.363, 0.0, 0.0], [-0.074, 10.699, 0.0], [0.0, 0.0, 24.0]], "atoms": ["F1 0.00 0.00 0.00", "C2 0.94 -0.17 1.07", "Al3 0.60 0.16 -1.95", "H 1.33 0.81 1.31", "H 1.72 -0.85 0.71", "H 0.37 -0.60 1.89", "O 1.63 -1.33 -1.83", "O 1.90 1.33 -1.27", "O -0.98 -0.77 -2.32", "O -0.54 1.68 -2.36", "O 1.57 0.47 -3.67", "H 1.62 2.18 -0.88", "O 3.06 -2.94 0.13", "Al -1.88 0.66 -2.88", "Al 2.60 -1.11 -3.40", "H 3.92 -2.52 0.16", "Al 2.94 1.56 -2.77", "Al 2.17 -2.96 -1.35", "Al -0.99 -2.13 -3.44", "Al 0.04 3.02 -3.32", "O 0.65 -2.34 -4.01", "O 3.88 0.02 -2.68", "O 1.79 3.16 -3.25", "H -0.17 -3.61 -0.38", "O -1.79 0.51 -4.59", "O 1.45 3.96 -0.39"]}, "run_times": ["the ground state of a slab in VASP, in PBEsol and then r²SCAN and then HSE06, with its answer to a field (116 atoms): 645 s on 16 vCPUs (AMD EPYC).", "a core hole of a slab in VASP, in PBEsol and then r²SCAN and then HSE06, 3 runs (116 atoms): 409 to 790 s each on 16 vCPUs (AMD EPYC, Intel Xeon).", "a core hole of a slab in VASP, in r²SCAN and then HSE06 (116 atoms): 1,129 s on 16 vCPUs (AMD EPYC)."]}